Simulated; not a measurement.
{"formula": "YFeC2", "space_group": "Amm2", "property": "electric field gradients and quadrupole couplings", "method": {"name": "r²SCAN", "program": "dft", "known_error": "In our tests on 74 crystals, none a known magnet or with a U, 83 quadrupole couplings lay typically 10% from the measured ones, but small ones can be far off, and in four salts with nearly degenerate d orbitals Fe's Mössbauer splittings were mostly 1.6 to 3 times too large."}, "notes": ["The gradients are for atoms at rest. Vzz is the tensor's principal value of largest size.", "The remaining notes are on the crystal's structure and ground state.", "r²SCAN puts the magnetic metals Cr, Fe and Co too low in energy beside many of their compounds, so one that has been made can seem unstable, most of all where that element is among its competing phases.", "r²SCAN can give a metal moments that are too large, or that the real one lacks, and can choose the wrong order."], "caution": "Some of these results are doubtful; see the notes after them.", "values": {"sites": {"Y": {"Vzz_1e21_V_per_m2": -1.35, "asymmetry": 0.84}, "Fe": {"Vzz_1e21_V_per_m2": -4.1, "asymmetry": 0.46}, "C": {"Vzz_1e21_V_per_m2": 2.19, "asymmetry": 0.54}}}, "structure": {"cell": {"a": 3.745, "b": 4.521, "c": 5.886}, "sites": [["Y", "2a", 0, 0, 0], ["Fe", "2b", 0.5, 0, 0.4066], ["C", "4e", 0.5, 0.1562, 0.7169]], "relaxed_in": "r²SCAN", "starting_structure": "a calculated one from the Open Quantum Materials Database"}, "ground_state": {"method": "r²SCAN", "program": "dft", "energy_above_hull_meV_per_atom": 28, "magnetic_order": "antiferromagnetic"}, "notes_on_the_results": {"notes": ["By Löwdin's projections, C's p orbital along the axis of Vzz holds 1.10 electrons, and the two across it 1.16 each on average. These counts move charge from anions to cations, so they compare only between sites with like neighbours, and to about 0.03 electron. In our tests an imbalance of under 0.2 electron followed the gradient poorly.", "At Y and Fe, a coarser mesh of k-points may change the gradient by up to a quarter, or by 0.04 × 10²¹ V/m² where it is small.", "The gradients are those of the magnetic state, whose order, uneven filling of the orbitals or slight distortion can give a site a gradient or an asymmetry that the structure's symmetry forbids. Where it makes a site's atoms differ, the largest is given. Vzz runs from −1.80 to +2.19 at C.", "Where the asymmetry is near 1, Vzz's sign and axis say little.", "The remaining notes are on the crystal's structure and ground state.", "In its magnetic order, a distortion shifts atoms by up to 0.03 Å, which is averaged out in the structure that is given."]}, "run_times": {"this_property": ["r²SCAN single point with electric field gradients, 2 runs (16 atoms, spin-polarised): 43 s (504 k-points) and 2.7 min (972 k-points) on 16 vCPUs.", "r²SCAN single point (16 atoms, 1,152 k-points, spin-polarised): 4.3 min on 16 vCPUs (Intel Xeon).", "Together these used 2.1 vCPU-hours."]}}